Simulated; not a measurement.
{"formula": "BaAu2Sn4", "space_group": "P4_2/mnm", "property": "electric field gradients and quadrupole couplings", "method": {"name": "r²SCAN", "program": "dft", "known_error": "These runs use's own PAW data, which differ from the ground state's."}, "notes": ["The gradients are for atoms at rest. Vzz is the tensor's principal value of largest size. A coupling is the size of eQVzz/h, for the isotope's tabulated quadrupole moment Q (Stone, IAEA, INDC(NDS)-0833, 2021).", "Spin–orbit coupling is left out, which can move the gradients at and beside Au and Sn. In our tests it moved some heavy elements' by next to nothing, and Bi's in Bi₂Se₃ by over half.", "The remaining notes are on the crystal's structure and ground state.", "r²SCAN puts grey tin, the reference for Sn, about 0.1 eV per atom too far below white tin, the metal (against the real difference in Mehl et al., arXiv:2010.07168). So a metal's formation energy can be about 0.1 eV too high for each Sn atom, as our fit to measured intermetallics also finds, with a wide scatter. That changes its energy above the hull only where elemental Sn is a competing phase."], "caution": "Some of these results are doubtful; see the notes after them.", "structure": {"cell": {"a": 8.966, "c": 4.617}, "sites": [["Ba", "2a", 0, 0, 0], ["Au", "4f", 0.2856, 0.2856, 0], ["Sn", "8i", 0.1716, 0.5806, 0]], "relaxed_in": "r²SCAN", "starting_structure": "a calculated one from the Alexandria database"}, "values": {"sites": {"Ba": {"Vzz_1e21_V_per_m2": 1.04, "asymmetry": 0.99, "isotope": "137Ba", "quadrupole_coupling_size_MHz": 5.95, "highest_NQR_line_MHz": 3.43}, "Au": {"Vzz_1e21_V_per_m2": 5.41, "asymmetry": 0.33, "Vzz_axis": "at right angles to c", "isotope": "197Au", "quadrupole_coupling_size_MHz": 71.6, "highest_NQR_line_MHz": 36.4}, "Sn": {"Vzz_1e21_V_per_m2": -9.46, "asymmetry": 0.35}}}, "ground_state": {"method": "r²SCAN", "program": "dft", "energy_above_hull_meV_per_atom": 116, "magnetic_order": "none"}, "notes_on_the_results": {"notes": ["At Au, a coarser mesh of k-points changes the gradient by 10%.", "By Löwdin's projections in the DFT code, Au's d orbitals hold 9.64 electrons, and dxy + dx²−y² − (dxz + dyz)/2 − dz² is −0.04, with z along the axis of Vzz. These counts move charge from anions to cations, so they compare only between sites with like neighbours, and to about 0.03 electron. A positive imbalance makes Vzz more positive, but uneven p orbitals, which aren't counted, often outweigh it.", "The gradient at Au is less sure than the known error says. Those of linear gold(I) were 11 to 38% too small, and those of square-planar gold(III) up to 1.9 mm/s off, most of all where the measured one is near zero.", "At Ba and Sn, a coarser mesh of k-points may change the gradient by up to a quarter, or by 0.04 × 10²¹ V/m² where it is small.", "Where the asymmetry is near 1, Vzz's sign and axis say little."]}, "run_times": {"this_property": ["r²SCAN single point with electric field gradients (14 atoms, 504 k-points): 60 s on 4 vCPUs (Intel Xeon).", "r²SCAN single point with electric field gradients on a coarser k-mesh as a check (14 atoms, 224 k-points): 47 s on 4 vCPUs (Intel Xeon).", "r²SCAN single point (14 atoms, 224 k-points): 63 s on 4 vCPUs (Intel Xeon).", "Together these used 11 vCPU-minutes."]}}